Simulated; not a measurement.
{"title": "Surface group's replacement, on hydroxylated bixbyite Y₂O₃(111), with 3.1 bridging OH per nm²: EtSH replaces a surface OH with SEt, releasing H₂O", "sort": "surface group's replacement", "process": "Steps of this sort occur in a surface's treatment before or during atomic layer deposition. These molecules and this surface are one of many combinations that were calculated for comparison, and need not be a working process.", "equation": "OH* + EtSH → SEt* + H₂O", "notation": "A star marks what is bound to the surface.", "surface": "hydroxylated bixbyite Y₂O₃(111), with 3.1 bridging OH per nm²", "molecules": ["EtSH, ethanethiol", "H₂O, water"], "series": [{"series": "on several surfaces: EtSH replaces a surface OH with SEt, releasing H₂O", "what_changes": "the surface", "here": "hydroxylated bixbyite Y₂O₃(111), with 3.1 bridging OH per nm²"}, {"series": "on hydroxylated bixbyite Y₂O₃(111), with 3.1 bridging OH per nm²: HY replaces a surface OH with Y, releasing H₂O", "what_changes": "the molecule HY", "here": "EtSH"}], "method": {"slab": "The slab was cut from the bulk crystal, with 3 trilayers, of which the lowest is held. Water was split on it, at places that were sought with the learned potential PET-MAD and ranked in r²SCAN+rVV10. Its back has the same ending, which is held too. The cell has r²SCAN+rVV10's own lattice constants. For this record DFT relaxed all but the 49 held atoms of the slab's 138 (Y₄₈H₁₂O₇₈), in a periodic cell of 14.97 by 14.97 Å at 120° (1.94 nm²) that is 27.5 Å high.", "dft": "Plane-wave PAW DFT in our DFT code, with a cutoff of 540 eV (around which the plane waves fade out), the Γ point alone, Gaussian smearing of 0.01 eV and a dipole correction. Each gas is one molecule in a box, at the same cutoff. Structures were converged on r²SCAN+rVV10's own forces, to 0.03 eV/Å unless a doubt says otherwise, by our optimiser, in which a learned potential only chooses the next point. Each energy is then a single point with a search for lower electronic states, magnetic ones included. The values in HSE06-D3(BJ), rev-vdW-DF2, RPBE and ωB97M-V are such single points on r²SCAN+rVV10's structures, and not those methods' own minima or saddles. RPBE has no dispersion term, so can put a state that dispersion binds, as it does a large adsorbed molecule, far too high.", "search": "Paths were searched with the potential PET-MAD (PET-MAD-S 1.6, learned from r²SCAN without spin), with D3(BJ) added. From 3 choices of reacting atoms it relaxed 224 poses with the bonds half made, tried to climb from 32 of them to saddles, and drove the bonds from 20 other starts, and found 46 paths, repeats included. A second learned potential made 173 further searches for saddles and relaxed 200 poses of the adsorbed gas. 4 of the lowest paths were then tried in DFT. Each saddle has a negative curvature in DFT, and was followed down on both sides. A lower path, or another reaction altogether, may exist. Any barrier between the gas and the path's start wasn't searched for in DFT.", "zero_point_terms": "They are harmonic, from the vibrations of 20 atoms at and around the reacting bonds, with all the others held. Each is for r²SCAN+rVV10's own states, and needn't suit a method whose value is between others. None is given for a value whose free molecule isn't wholly among those atoms.", "warnings": "The optimiser's points go through the program's interface for dynamics, which can warn of a trajectory's energy whenever the search jumps to an unrelated structure. A real change of electronic state at a given structure shows against its single point, and is then listed as a doubt."}, "known_errors": ["This sort of step hasn't been checked against measurements. Where 17 of our saddles' energies from the gas were set against experiments, mostly for small molecules on silicon and metals, r²SCAN+rVV10 was off by 0.38 eV on average (70% of their mean size), and too low in 16. On the same structures the error was 0.30 eV (55%) in rev-vdW-DF2, 0.28 eV (51%) in RPBE.", "In 97 random steps of this kind, searched with one potential, a second search with twice the tries found a path more than 0.1 eV lower, or one with no barrier, in 16, where barriers averaged 0.9 eV. Three slower ones hadn't ended, and neither search can find a mechanism that wasn't among its routes.", "On our structures, mostly of non-metals, VASP's single points repeated 133 of r²SCAN+rVV10's barriers to 0.008 eV on average (1% of their mean size), and 159 reaction energies to 0.012 eV (1%). A finer k-mesh moved such values by under 0.01 eV on average (under 1%), and by 0.17 eV at most.", "Energies are electronic ones, extrapolated to no smearing, with no zero-point, thermal or entropy terms and no spin–orbit coupling. They hold for this slab and coverage, and the slab's size wasn't varied for this case."], "doubts": ["Some of these results are doubtful; see the notes after them."], "reacting_bonds": {"site_and_mechanism": "in place of an OH bonded to three Y, with the molecule's hydrogen going straight to the OH", "bonds_to_form": ["H147–O132", "Y102–S141"], "bonds_to_break": ["S141–H147"], "bonds_free_to_break_or_stay": ["Y102–O132", "Y111–O132", "Y116–O132"]}, "outcome": "One saddle was found on the path. The path's largest rise is from the path's end to the products apart.", "values": [{"quantity": "barrier", "definition": "The energy of the saddle less that of the adsorbed complex. The path itself starts 0.11 eV above the latter, and no barrier between those two was calculated.", "eV": null}, {"quantity": "saddle's energy from the gas", "definition": "The energy of the saddle less that of the reactants apart. It's negative where the saddle lies below the gas's level.", "eV": null}, {"quantity": "reverse barrier", "definition": "The energy of the saddle less that of the path's end.", "eV": null}, {"quantity": "largest rise", "definition": "Each method's own largest rise from one state to a later one, between the reactants and the products, among the states that it calculated. In r²SCAN+rVV10 it's from the path's end to the products apart. In RPBE it would be the barrier, and is left out.", "eV": {"r²SCAN+rVV10": 0.61, "HSE06-D3(BJ)": 0.55, "rev-vdW-DF2": 0.56, "RPBE": null, "ωB97M-V": 0.5}, "agreement": "The slab's 4 methods with dispersion span 0.11 eV, or 18% of r²SCAN+rVV10's value.", "zero_point_term_to_add_eV": {"r²SCAN+rVV10": -0.05}}, {"quantity": "adsorption energy", "definition": "The energy of the adsorbed complex less that of the reactants apart. It's negative where the gas binds, before it reacts. Only places near the reacting sites were searched.", "eV": {"r²SCAN+rVV10": -0.83, "HSE06-D3(BJ)": -0.99, "rev-vdW-DF2": -0.74, "RPBE": -0.08, "ωB97M-V": -0.75}, "agreement": "The slab's 4 methods with dispersion agree on the sign, and span 0.25 eV, or 30% of r²SCAN+rVV10's value. RPBE, without dispersion, has the same sign as r²SCAN+rVV10."}, {"quantity": "reaction energy", "definition": "The energy of the products apart less that of the reactants apart. It's negative where the step releases energy. The surface after was relaxed from this path's end, and may not be in its lowest form.", "eV": {"r²SCAN+rVV10": -0.25, "HSE06-D3(BJ)": -0.54, "rev-vdW-DF2": -0.18, "RPBE": 0.07, "ωB97M-V": -0.25}, "agreement": "The slab's 4 methods with dispersion agree on the sign, and span 0.36 eV, or 144% of r²SCAN+rVV10's value. RPBE, without dispersion, has the opposite sign to r²SCAN+rVV10."}, {"quantity": "reaction energy before anything leaves", "definition": "The energy of the path's end less that of the reactants apart.", "eV": {"r²SCAN+rVV10": -0.86, "HSE06-D3(BJ)": -1.08, "rev-vdW-DF2": -0.71, "RPBE": 0.05, "ωB97M-V": -0.75}, "agreement": "The slab's 4 methods with dispersion agree on the sign, and span 0.37 eV, or 43% of r²SCAN+rVV10's value. RPBE, without dispersion, has the opposite sign to r²SCAN+rVV10."}, {"quantity": "desorption energy of what leaves", "definition": "The energy of the products apart less that of the path's end. It includes the surface's relaxation afterwards, and no barrier to it was searched for.", "eV": {"r²SCAN+rVV10": 0.61, "HSE06-D3(BJ)": 0.55, "rev-vdW-DF2": 0.53, "RPBE": 0.02, "ωB97M-V": 0.5}, "agreement": "The slab's 4 methods with dispersion agree on the sign, and span 0.11 eV, or 18% of r²SCAN+rVV10's value.", "zero_point_term_to_add_eV": {"r²SCAN+rVV10": -0.05}}], "notes": ["A separate search over sites and conformers found no product of this equation alone that lies more than 0.05 eV below this path's.", "In the potential, 1 of the 46 paths that were found reached the product with no saddle.", "DFT's first path had no barrier, and ended on the surface, before anything left, at -1.00 eV from the reactants apart in r²SCAN+rVV10. It then tried the proposed paths whose products the potential put lower. This record gives the second path. The first's last energy is +0.24 eV.", "No rate is given, since the barrier or the vibrations that were calculated don't support one."], "states": {"about": "All of these are r²SCAN+rVV10's, unless a key names another method. An atom's number is its place in the cell, and a bonded neighbour is any atom within about 1.3 times the sum of the covalent radii, which at a saddle can be a mere contact. Energies count from the surface before the step, with any arriving gas far away. An imaginary wavenumber is from DFT's curvature along a direction that the optimiser's model gave, so its size is a lower limit. Stiff vibrations are the harmonic ones above 1300 cm⁻¹, of the atoms around the reacting bonds alone. A slab's gap and edges are those of the whole thin slab at its k-points, surface states and underside included, so they aren't the material's own. Where a molecule has no bound empty level, its LUMO is a state of its box. The dipole is the whole cell's, and is positive where its positive end is on top.", "in_order": [{"state": "the surface before the step", "is": "a minimum", "lengths_Å": {"Y102–O132": 2.79, "Y111–O132": 2.5, "Y116–O132": 2.41}, "stiff_vibrations_per_cm": [3836], "bonded_neighbours_Å": {"Y102": "O101 2.23, O79 2.25, O123 2.25, O95 2.26, O99 2.28, O132 2.79", "Y111": "O122 2.22, O85 2.27, O96 2.31, O119 2.31, O101 2.33, O132 2.50", "Y116": "O96 2.15, O125 2.23, O95 2.23, O90 2.34, O132 2.41, O129 2.47", "O132": "H138 0.96, Y116 2.41, Y111 2.50, Y102 2.79"}, "bader_charges_e": {"Y102": 2.21, "Y111": 2.24, "Y116": 2.24, "O132": -1.35}, "gap_eV": {"r²SCAN+rVV10": 3.87, "HSE06-D3(BJ)": 4.67}, "band_edges_from_the_vacuum_eV": {"r²SCAN+rVV10": {"highest_filled": -5.13, "lowest_empty": -1.26}, "HSE06-D3(BJ)": {"highest_filled": -5.8, "lowest_empty": -1.14}}, "dipole_e_Å": 0.03}, {"state": "the arriving gas", "is": "a molecule of C₂H₆S", "lengths_Å": {"S141–H147": 1.34}, "stiff_vibrations_per_cm": [2680], "bonded_neighbours_Å": {"S141": "H147 1.34, C140 1.82", "H147": "S141 1.34"}, "bader_charges_e": {"S141": 0.0, "H147": -0.06}, "homo_lumo_gap_eV": {"r²SCAN+rVV10": 5.41, "HSE06-D3(BJ)": 5.79}}, {"state": "the adsorbed complex", "is": "a minimum off the path, the lowest that was found with the gas whole, which may lie at another site", "energy_eV": -0.83, "lengths_Å": {"S141–H147": 1.4, "S141–Y102": 2.95, "H147–O132": 1.76}, "stiff_vibrations_per_cm": [2035, 3817], "bonded_neighbours_Å": {"Y102": "O99 2.22, O79 2.25, O123 2.25, O101 2.25, O95 2.28, S141 2.95", "O132": "H138 0.96, Y116 2.45, Y111 2.47", "S141": "H147 1.40, C140 1.83, Y102 2.95", "H147": "S141 1.40"}, "bader_charges_e": {"Y102": 2.18, "O132": -1.31, "S141": -0.3, "H147": 0.18, "sum over the atoms from the gas": -0.06}, "gap_eV": {"r²SCAN+rVV10": 3.92, "HSE06-D3(BJ)": 4.7}, "dipole_e_Å": 0.14}, {"state": "the path's start", "is": "a minimum", "energy_eV": -0.73, "lengths_Å": {"H147–O132": 2.95, "Y102–S141": 3.04, "S141–H147": 1.34, "Y102–O132": 3.26, "Y111–O132": 2.44, "Y116–O132": 2.37}}, {"state": "the saddle", "is": "a saddle", "energy_eV": -0.72, "lengths_Å": {"H147–O132": 2.39, "Y102–S141": 3.02, "S141–H147": 1.35, "Y102–O132": 3.41, "Y111–O132": 2.46, "Y116–O132": 2.37}, "angles_deg": {"S141–H147–O132": 131, "Y102–O132–H147": 58, "Y111–O132–H147": 126, "Y116–O132–H147": 112, "H147–S141–Y102": 74, "O132–Y102–S141": 64}, "imaginary_wavenumber_per_cm": 45, "stiff_vibrations_per_cm": [2606, 3834], "bonded_neighbours_Å": {"Y102": "O99 2.22, O101 2.24, O123 2.25, O79 2.25, O95 2.28, S141 3.02", "Y111": "O122 2.23, O85 2.28, O119 2.28, O96 2.31, O101 2.34, O132 2.46", "Y116": "O96 2.15, O125 2.22, O95 2.25, O90 2.35, O132 2.37, O129 2.48", "O132": "H138 0.96, Y116 2.37, Y111 2.46", "S141": "H147 1.35, C140 1.83, Y102 3.02", "H147": "S141 1.35"}, "bader_charges_e": {"Y102": 2.19, "Y111": 2.24, "Y116": 2.24, "O132": -1.33, "S141": -0.09, "H147": 0.02}, "gap_eV": {"r²SCAN+rVV10": 3.9, "HSE06-D3(BJ)": 4.69}, "dipole_e_Å": 0.11}, {"state": "the path's end", "is": "a minimum", "energy_eV": -0.86, "lengths_Å": {"H147–O132": 1.06, "Y102–S141": 2.84, "S141–H147": 1.87, "Y102–O132": 3.68, "Y111–O132": 2.67, "Y116–O132": 2.58}, "stiff_vibrations_per_cm": [1559, 2045, 3798], "bonded_neighbours_Å": {"Y102": "O99 2.22, O123 2.24, O101 2.28, O95 2.30, O79 2.31, S141 2.84", "Y111": "O122 2.20, O85 2.22, O119 2.28, O101 2.31, O96 2.32, O132 2.67", "Y116": "O96 2.15, O125 2.21, O95 2.24, O90 2.26, O129 2.45, O132 2.58", "O132": "H138 0.96, H147 1.06, Y116 2.58, Y111 2.67", "S141": "C140 1.83, Y102 2.84", "H147": "O132 1.06"}, "bader_charges_e": {"Y102": 2.18, "Y111": 2.23, "Y116": 2.23, "O132": -1.27, "S141": -0.63, "H147": 0.55}, "gap_eV": {"r²SCAN+rVV10": 3.62, "HSE06-D3(BJ)": 4.23}, "dipole_e_Å": -0.25}, {"state": "the surface after the step", "is": "a minimum", "lengths_Å": {"Y102–S141": 3.02}, "bonded_neighbours_Å": {"Y102": "O123 2.25, O99 2.25, O101 2.26, O79 2.27, O95 2.28, S141 3.02", "Y111": "O122 2.19, O85 2.25, O119 2.29, O96 2.32, O101 2.36, S141 2.95", "Y116": "O96 2.17, O125 2.21, O95 2.25, O90 2.27, O129 2.45, S141 2.87", "S141": "C140 1.83, Y116 2.87, Y111 2.95, Y102 3.02"}, "bader_charges_e": {"Y102": 2.19, "Y111": 2.21, "Y116": 2.2, "S141": -0.79}, "gap_eV": {"r²SCAN+rVV10": 3.88, "HSE06-D3(BJ)": 4.54}, "band_edges_from_the_vacuum_eV": {"r²SCAN+rVV10": {"highest_filled": -5.2, "lowest_empty": -1.32}, "HSE06-D3(BJ)": {"highest_filled": -5.74, "lowest_empty": -1.2}}, "dipole_e_Å": -0.06, "other_bonds_since_the_reactants": "Y111–S141 and Y116–S141 formed"}, {"state": "the leaving gas", "is": "a molecule of H₂O", "lengths_Å": {"H147–O132": 0.96}, "stiff_vibrations_per_cm": [1642, 3813, 3913], "bonded_neighbours_Å": {"O132": "H138 0.96, H147 0.96", "H147": "O132 0.96"}, "bader_charges_e": {"O132": -1.13, "H147": 0.57}, "homo_lumo_gap_eV": {"r²SCAN+rVV10": 7.22, "HSE06-D3(BJ)": 7.97}}]}, "structures": {"about": "Positions in Å of the reacting groups and the atoms that hold them, with the vacuum along +z. The slab is periodic in its plane, so two bonded atoms may be printed a cell apart. The minima and saddles are r²SCAN+rVV10's.", "the path's start": "O79 -1.73 9.91 11.89; O85 -3.66 6.19 12.18; O90 -7.35 10.98 13.35; O95 -4.01 10.63 13.57; O96 -5.51 7.84 13.55; O99 0.23 10.69 13.81; O101 -1.89 7.82 13.88; Y102 -1.89 10.05 14.14; Y111 -3.79 6.57 14.42; Y116 -5.80 9.70 14.58; O119 -5.60 5.26 14.91; O122 -2.09 5.20 14.89; O123 -1.93 12.17 14.88; O125 -7.70 8.67 15.09; O129 -5.70 11.97 15.57; O132 -4.20 8.51 15.85; H138 -4.19 8.45 16.81; C139 0.01 7.31 17.41; C140 -1.31 8.05 17.50; S141 -1.04 9.80 17.05; H142 -0.16 6.24 17.49; H143 0.52 7.50 16.46; H144 0.70 7.62 18.19; H145 -2.04 7.64 16.80; H146 -1.72 8.00 18.51; H147 -2.29 10.26 17.24", "the saddle": "O79 -1.73 9.91 11.88; O85 -3.66 6.19 12.18; O90 -7.35 10.98 13.35; O95 -4.01 10.61 13.59; O96 -5.51 7.84 13.54; O99 0.24 10.69 13.81; O101 -1.90 7.83 13.89; Y102 -1.87 10.06 14.13; Y111 -3.80 6.57 14.42; Y116 -5.81 9.70 14.58; O119 -5.60 5.25 14.91; O122 -2.09 5.21 14.89; O123 -1.92 12.18 14.86; O125 -7.71 8.66 15.09; O129 -5.70 11.97 15.57; O132 -4.29 8.46 15.91; H138 -4.43 8.27 16.84; C139 0.08 7.43 17.41; C140 -1.34 7.95 17.44; S141 -1.33 9.75 17.09; H142 0.07 6.34 17.55; H143 0.58 7.64 16.45; H144 0.70 7.87 18.19; H145 -1.95 7.47 16.68; H146 -1.79 7.79 18.41; H147 -2.67 9.87 16.97", "the path's end": "O79 -1.72 9.90 11.88; O85 -3.67 6.17 12.17; O90 -7.35 10.98 13.34; O95 -4.00 10.60 13.61; O96 -5.49 7.85 13.58; O99 0.26 10.70 13.81; O101 -1.94 7.82 13.89; Y102 -1.84 10.08 14.18; Y111 -3.77 6.50 14.37; Y116 -5.87 9.75 14.51; O119 -5.60 5.26 14.92; O122 -2.09 5.18 14.86; O123 -1.92 12.24 14.77; O125 -7.71 8.66 15.09; O129 -5.72 11.96 15.56; O132 -4.43 8.37 16.15; H138 -4.86 8.04 16.95; C139 0.24 7.87 17.29; C140 -1.27 7.94 17.39; S141 -1.91 9.61 16.98; H142 0.61 6.90 17.63; H143 0.58 8.02 16.25; H144 0.71 8.64 17.89; H145 -1.74 7.19 16.74; H146 -1.58 7.71 18.41; H147 -3.56 8.88 16.49"}, "notes_on_the_results": {"doubts": ["The old group bridged, but at the path's end S141 has no bond to Y111 and Y116. The new group takes that place only once the old one has gone, as the reaction energy includes.", "At the saddle none of the step's own bonds is clearly forming or breaking: each is either well beyond a bond's length or little changed by the unstable mode, in which H147 moves most. So it's either a very loose saddle or that of another motion on the way, such as a group's turning. Values that rest on it are this path's, and a better path may lie lower."]}, "run_times": ["search for the step's paths with the learned potential PET-MAD and D3(BJ) (147 atoms): 4,806 s on 16 vCPUs (AMD EPYC).", "first guesses at the step's saddles with the learned potential PET-MAD and D3(BJ) (147 atoms): 349 s on 16 vCPUs (Intel Xeon).", "searches for saddles and their ends with a learned potential, and not DFT, 3 runs (147 atoms): 24 to 182 s each on one shared H100.", "turning groups about their bonds, with no energies: 2 s on 4 vCPUs (AMD EPYC).", "relaxations with a learned potential, and not DFT, 2 runs (144 to 147 atoms): 36 to 52 s each on one shared H100.", "checks of the proposed structures with the learned potential PET-MAD and D3(BJ), 2 runs (147 atoms): 37 to 631 s each on 8 vCPUs (AMD EPYC, Intel Xeon).", "r²SCAN+rVV10 relaxation in our DFT code, with the learned potential PET-MAD choosing the steps, 22 runs (138 to 147 atoms): 57 to 434 s each on 16 vCPUs (AMD EPYC, AMD EPYC 9755, Intel Xeon).", "r²SCAN+rVV10 single point in our DFT code, with a search for lower electronic states, 27 runs (138 to 147 atoms): 129 to 909 s each on 16 vCPUs (AMD EPYC, AMD EPYC 9755, Intel Xeon).", "r²SCAN+rVV10 relaxation of a molecule in our DFT code, with the learned potential PET-MAD choosing the steps, 3 runs (3 to 9 atoms): 17 to 46 s each on 8 vCPUs (AMD EPYC, AMD EPYC 9755, Intel Xeon).", "r²SCAN+rVV10 single point of a molecule in our DFT code, with a search for lower electronic states, 3 runs (3 to 9 atoms): 19 to 68 s each on 8 vCPUs (AMD EPYC, AMD EPYC 9755, Intel Xeon).", "r²SCAN+rVV10 search for saddles and their ends in our DFT code, with the learned potential PET-MAD choosing the steps, 2 runs (147 atoms): 3,903 to 7,166 s each on 16 vCPUs (AMD EPYC, Intel Xeon).", "search for the lowest product with the learned potential PET-MAD and D3(BJ) (147 atoms): 471 s on 16 vCPUs (AMD EPYC).", "rev-vdW-DF2 single point in our DFT code, with a search for lower electronic states, 3 runs (138 to 144 atoms): 109 to 287 s each on 16 vCPUs (AMD EPYC, Intel Xeon).", "RPBE single point in our DFT code, with a search for lower electronic states, 3 runs (138 to 144 atoms): 52 to 71 s each on 16 vCPUs (AMD EPYC, Intel Xeon).", "HSE06-D3(BJ) single point in our DFT code, with a search for lower electronic states, 2 runs (138 to 144 atoms): 640 to 874 s each on 16 vCPUs (Intel Xeon).", "a run of our DFT code that needed more memory, 3 runs (138 to 144 atoms): 2,280 to 2,553 s each on 16 vCPUs (Intel Xeon).", "ωB97M-V single point in our DFT code, with a search for lower electronic states, 2 runs (138 to 144 atoms): 1,580 to 3,072 s each on 32 vCPUs (AMD EPYC 9755, Intel Xeon).", "rev-vdW-DF2 single point of a molecule in our DFT code, with a search for lower electronic states, 3 runs (3 to 9 atoms): 16 to 26 s each on 8 vCPUs (AMD EPYC, Intel Xeon).", "RPBE single point of a molecule in our DFT code, with a search for lower electronic states, 3 runs (3 to 9 atoms): 9 to 26 s each on 8 vCPUs (Intel Xeon).", "HSE06-D3(BJ) single point of a molecule in our DFT code, with a search for lower electronic states, 3 runs (3 to 9 atoms): 15 to 27 s each on 8 vCPUs (Intel Xeon).", "ωB97M-V single point of a molecule in our DFT code, with a search for lower electronic states, 3 runs (3 to 9 atoms): 56 to 75 s each on 8 vCPUs (AMD EPYC, Intel Xeon).", "rev-vdW-DF2 single points on 3 structures in our DFT code, with a search for lower electronic states (147 atoms): 237 s on 16 vCPUs (AMD EPYC).", "RPBE single points on 3 structures in our DFT code, with a search for lower electronic states (147 atoms): 651 s on 16 vCPUs (Intel Xeon).", "HSE06-D3(BJ) single points on 3 structures in our DFT code, with a search for lower electronic states (147 atoms): 1,969 s on 16 vCPUs (AMD EPYC).", "ωB97M-V single points on 3 structures in our DFT code, with a search for lower electronic states (147 atoms): 11,476 s on 32 vCPUs (Intel Xeon).", "r²SCAN+rVV10 force constants by finite differences in our DFT code, 9 runs (138 to 147 atoms): 1,451 to 4,757 s each on 16 vCPUs (AMD EPYC, Intel Xeon).", "r²SCAN+rVV10 force constants by finite differences in our DFT code, 3 runs (3 to 9 atoms): 66 to 147 s each on 8 vCPUs (AMD EPYC, Intel Xeon).", "HSE06-D3(BJ) single point in our DFT code, with a search for lower electronic states (138 atoms): 23 s on one H200.", "ωB97M-V single point in our DFT code, with a search for lower electronic states (138 atoms): 56 s on one H200.", "rev-vdW-DF2 single points on 4 structures in our DFT code, with a search for lower electronic states (147 atoms): 629 s on 16 vCPUs (Intel Xeon).", "RPBE single points on 4 structures in our DFT code, with a search for lower electronic states (147 atoms): 524 s on 16 vCPUs (Intel Xeon).", "HSE06-D3(BJ) single points on 4 structures in our DFT code, with a search for lower electronic states (147 atoms): 90 s on one H100.", "ωB97M-V single points on 4 structures in our DFT code, with a search for lower electronic states (147 atoms): 254 s on one H100."]}